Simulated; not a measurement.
{"formula": "Ge3N4", "space_group": "I-43d", "property": "infrared spectrum", "method": {"name": "r²SCAN, from the harmonic vibrations at Γ and the Born charges", "program": "dft", "known_error": "In our tests of r²SCAN on 200 measured infrared and Raman lines of 41 crystals, half of the frequencies were within 1.6% and nine in ten within 7%, soft ones worst, but no intensity was compared with a measurement."}, "notes": ["By symmetry, the optical modes are A1 + 3E, seen in Raman spectra alone; 5T2, seen in both Raman and infrared spectra; and 2A2 + 5T1, seen in neither.", "Only a few kinds of bond are examined in naming a mode's motion, so it may also stretch others.", "The lines are at their harmonic, transverse frequencies. Stability away from Γ wasn't calculated. Intensities are areas, averaged over directions and for a mole of the formula as it's written. A relative one has the largest as 100, and is null where symmetry forbids the line. Only the main shares of the kinetic energy are given.", "The remaining notes are on the crystal's structure and ground state.", "A real form can lie above another if it is made at high pressure or temperature. DFT can also misrank two forms, as r²SCAN puts rutile above anatase, and hcp Co above bcc.", "The gap in r²SCAN is typically 20 to 30% too narrow, by our tests."], "caution": "The crystal's structure or ground state is in some doubt; see the notes after the results.", "values": {"infrared_active_lines": 5, "strongest_line_cm-1": 710, "its_intensity_km_per_mol": 6408, "total_intensity_km_per_mol": 7405, "highest_polar_longitudinal_frequency_cm-1": 884, "lines": [{"frequency_cm-1": 153, "symmetry": "T2", "relative_intensity": 0, "raman_active": true, "kinetic_energy": "Ge 90%"}, {"frequency_cm-1": 197, "symmetry": "E", "relative_intensity": null, "raman_active": true, "kinetic_energy": "Ge 91%"}, {"frequency_cm-1": 212, "symmetry": "T1", "relative_intensity": null, "raman_active": false, "kinetic_energy": "Ge 90%"}, {"frequency_cm-1": 234, "symmetry": "A1", "relative_intensity": null, "raman_active": true, "kinetic_energy": "N 100%"}, {"frequency_cm-1": 249, "symmetry": "T2", "relative_intensity": 13, "raman_active": true, "kinetic_energy": "N 90%"}, {"frequency_cm-1": 328, "symmetry": "T1", "relative_intensity": null, "raman_active": false, "kinetic_energy": "Ge 76%, N 24%"}, {"frequency_cm-1": 339, "symmetry": "A2", "relative_intensity": null, "raman_active": false, "kinetic_energy": "Ge 99%"}, {"frequency_cm-1": 400, "symmetry": "T2", "relative_intensity": 0, "raman_active": true, "kinetic_energy": "Ge 95%"}, {"frequency_cm-1": 453, "symmetry": "T1", "relative_intensity": null, "raman_active": false, "kinetic_energy": "N 75%, Ge 25%"}, {"frequency_cm-1": 477, "symmetry": "A2", "relative_intensity": null, "raman_active": false, "kinetic_energy": "N 99%"}, {"frequency_cm-1": 710, "symmetry": "T2", "relative_intensity": 100, "raman_active": true, "kinetic_energy": "N 86%", "motion": "stretches Ge–N"}, {"frequency_cm-1": 732, "symmetry": "E", "relative_intensity": null, "raman_active": true, "kinetic_energy": "N 91%", "motion": "stretches Ge–N"}, {"frequency_cm-1": 771, "symmetry": "T2", "relative_intensity": 2, "raman_active": true, "kinetic_energy": "N 89%", "motion": "stretches Ge–N"}, {"frequency_cm-1": 775, "symmetry": "T1", "relative_intensity": null, "raman_active": false, "kinetic_energy": "N 93%", "motion": "stretches Ge–N"}, {"frequency_cm-1": 832, "symmetry": "T1", "relative_intensity": null, "raman_active": false, "kinetic_energy": "N 98%", "motion": "stretches Ge–N"}, {"frequency_cm-1": 857, "symmetry": "E", "relative_intensity": null, "raman_active": true, "kinetic_energy": "N 100%", "motion": "stretches Ge–N"}]}, "structure": {"cell": {"a": 6.806}, "sites": [["Ge", "12a", 0.375, 0, 0.25], ["N", "16c", 0.2227, 0.2227, 0.2227]], "relaxed_in": "r²SCAN", "starting_structure": "a calculated one from the Alexandria database"}, "ground_state": {"method": "r²SCAN", "program": "dft", "energy_above_hull_meV_per_atom": 58, "magnetic_order": "none"}, "notes_on_the_results": {"notes": ["The Born charges, as means over directions and each element's atoms, are 3.46 for Ge and −2.59 for N. A line's dipole needn't follow from the mean Born charges, since their principal values run from −3.04 to −1.69 for N. A flat surface's strongest phonon polariton, at which the permittivity is −1, lies at 859 cm⁻¹.", "The remaining notes are on the crystal's structure and ground state.", "The crystal lies 58 meV per atom above another structure of this formula, one from the Materials Project in space group P31c."]}, "run_times": {"this_property": ["r²SCAN DFPT Γ-point phonons, permittivity and Born charges with their ground state (14 atoms, 5×5×5 k-mesh, further k-points of its own for the field's response): 24 s on 16 vCPUs (AMD EPYC)."]}}